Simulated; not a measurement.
{"formula": "ZnS", "space_group": "P6_3mc", "property": "lattice thermal conductivity", "of": {"temperature_K": 300}, "method": {"name": "the phonons' Boltzmann equation with three-phonon, four-phonon and isotope scattering, and wave-like tunnelling between branches, on forces from r²SCAN", "program": "The DFT code, phono3py 4.13 and FourPhonon 1.3, with our own scripts for the force constants", "known_error": "In our test of r²SCAN near 300 K on 44 crystals that are bonded in three dimensions, it lay typically 13% above single crystals' measured values and 50% above polycrystals', and one in ten was off by a factor of 2."}, "notes": ["The conductivity is a mean over directions, for the perfect lattice as it is at 0 K, whether or not that survives to this temperature.", "The force constants were fitted to the forces in 50 randomly displaced supercells, with Born charges found by perturbation theory with r²SCAN.", "The strongest bonds set the cubic forces' share, which says little of a loosely held atom.", "The carriers' medians are weighted by the heat that each mode carries, and that of the free path needn't be the product of the other two. These medians follow whichever modes still carry the heat, so more scattering can raise them.", "Branches are counted from the lowest at each wavevector.", "The phonons' mesh has 243 wavevectors, and a listed mode's share of the heat is that of all its equivalent wavevectors together. The modes nearest Γ also stand for the longer waves that the mesh misses, so their shares, and those of the lowest frequencies, depend on the mesh. The four-phonon rates are sampled at random, so the lifetime and share of a mode that is scattered mostly that way can be far off.", "Tunnelling between branches is in the conductivity, and is left out of the shares of the heat and of the medians.", "The grains' walls are taken to scatter every phonon.", "An element's sites are numbered in the order in which the structure lists them.", "Wavevectors q are in the reciprocal axes of the conventional cell.", "The remaining notes are on the crystal's structure and ground state.", "The gap in r²SCAN is typically 20 to 30% too narrow, by our tests."], "caution": "Some of these results are doubtful; see the notes after them.", "structure": {"cell": {"a": 3.81, "c": 43.577}, "sites": [["Zn", "2a", 0, 0, 0], ["Zn", "2a", 0, 0, 0.2142], ["Zn", "2b", "1/3", "2/3", 0.0714], ["Zn", "2b", "1/3", "2/3", 0.2856], ["Zn", "2b", "1/3", "2/3", 0.4286], ["Zn", "2b", "1/3", "2/3", 0.6428], ["Zn", "2b", "1/3", "2/3", 0.8571], ["S", "2a", 0, 0, 0.0535], ["S", "2a", 0, 0, 0.2677], ["S", "2b", "1/3", "2/3", 0.1249], ["S", "2b", "1/3", "2/3", 0.3391], ["S", "2b", "1/3", "2/3", 0.4821], ["S", "2b", "1/3", "2/3", 0.6963], ["S", "2b", "1/3", "2/3", 0.9107]], "relaxed_in": "r²SCAN", "starting_structure": "a calculated one from the Materials Project"}, "values": {"conductivity_W_per_m_K": 27, "conductivity_by_axis_W_per_m_K": null, "isotopically_pure_conductivity_W_per_m_K": 30, "conductivity_in_100_nm_grains_W_per_m_K": 9.0, "frequency_below_which_heat_is_carried_in_100_nm_grains_cm-1": {"50%": 74, "90%": 140}, "percent_of_heat_by_the_lowest_three_branches_in_100_nm_grains": 16, "lattice_thermal_diffusivity_mm2_per_s": 14, "isochoric_heat_capacity_MJ_per_m3_K": 1.91, "heat_carriers": {"median_free_path_nm": 300, "median_speed_km_per_s": 2.5, "median_lifetime_ps": 92, "percent_of_heat_capacity_that_carries_half_the_heat": 0.88}, "frequency_below_which_heat_is_carried_cm-1": {"50%": 62, "90%": 107}, "percent_of_heat_by_frequency_cm-1": {"0 to 40": 29, "40 to 60": 17, "60 to 80": 36, "80 to 100": 7, "100 to 120": 4, "120 to 140": 4, "over 140": 4}, "percent_of_heat_by_branch": {"1": 10, "2": 11, "3": 6, "4": 7, "5": 6, "6": 4, "7 to 84": 56}, "modes_that_carry_the_most_heat": [{"branch": 13, "at": "q = (1/9, 0, 1/3)", "equivalent_wavevectors": 12, "frequency_cm-1": 64, "speed_km_per_s": 5.1, "lifetime_ps": 88, "percent_of_heat": 8.6}, {"branch": 13, "at": "q = (1/9, 0, 0)", "equivalent_wavevectors": 6, "frequency_cm-1": 63, "speed_km_per_s": 5.2, "lifetime_ps": 92, "percent_of_heat": 4.9}, {"branch": 2, "at": "q = (1/9, 0, 1/3)", "equivalent_wavevectors": 12, "frequency_cm-1": 32, "speed_km_per_s": 2.5, "lifetime_ps": 220, "percent_of_heat": 4.9}, {"branch": 1, "at": "q = (1/9, 0, 1/3)", "equivalent_wavevectors": 12, "frequency_cm-1": 31, "speed_km_per_s": 2.6, "lifetime_ps": 200, "percent_of_heat": 4.8}, {"branch": 16, "at": "q = (1/9, 0, 1/3)", "equivalent_wavevectors": 12, "frequency_cm-1": 68, "speed_km_per_s": 4.9, "lifetime_ps": 86, "percent_of_heat": 3.2}, {"branch": 2, "at": "q = (1/9, 0, 0)", "equivalent_wavevectors": 6, "frequency_cm-1": 31, "speed_km_per_s": 2.5, "lifetime_ps": 230, "percent_of_heat": 2.7}, {"branch": 4, "at": "q = (1/9, 0, 1/3)", "equivalent_wavevectors": 12, "frequency_cm-1": 35, "speed_km_per_s": 2.9, "lifetime_ps": 190, "percent_of_heat": 2.5}, {"branch": 1, "at": "q = (1/9, 0, 0)", "equivalent_wavevectors": 6, "frequency_cm-1": 29, "speed_km_per_s": 2.4, "lifetime_ps": 180, "percent_of_heat": 2.1}], "heat_capacity_weighted_anharmonic_linewidth_percent_of_frequency": 1.8, "cubic_forces_at_classical_thermal_displacements_percent_of_harmonic": 20, "four_phonon_percent_of_heat_carrying_phonons_scattering": 18, "tunnelling_percent_of_conductivity": 2}, "measured": ["Measured on ZnS (zincblende, F-43m): thermal conductivity 26.4 W/(m K) (273 K, mineral).", "Measured on ZnS (phase not stated): thermal conductivity 0.27 W/(cm K) (300 K, pulse method).", "Measured on ZnS (phase not stated): thermal conductivity 27 W/(m K) (grade ZnS(m))."], "ground_state": {"method": "r²SCAN", "program": "dft", "energy_above_hull_meV_per_atom": 0, "magnetic_order": "none"}, "notes_on_the_results": {"notes": ["The values by direction aren't settled, since the mesh of phonons is too coarse for them.", "The conductivity would be 25% higher without four-phonon scattering, and 1% lower in the relaxation-time approximation.", "Tunnelling isn't calculated again for the mean values without four-phonon scattering, with one isotope of each element and in grains, but is held at 0.53 W/(m K).", "By the fitted force constants, the lowest optical mode at Γ is 20 cm⁻¹, moving the atoms mostly perpendicular to c, with 68% of its kinetic energy on Zn (18% on Zn6 and 18% on Zn2) and 32% on S; and the lowest mode of the waves that double the cell, at A, is 10 cm⁻¹, moving the atoms mostly perpendicular to c, with 67% of its kinetic energy on Zn and 33% on S. Under 40 cm⁻¹ the fit can be off by tens of cm⁻¹, and can hide a weak instability.", "In its harmonic spectrum, by frozen waves, a mode at Γ or on the zone's boundary is too soft, beside the calculation's noise, to be sure of its frequency or that it's real."]}, "run_times": {"this_property": ["Drawing of randomly displaced supercells: 2 s on 4 vCPUs (AMD EPYC).", "r²SCAN single point, 54 runs: from 21 s (84 atoms, 9 k-points) to 97 s (140 atoms, 12 k-points) on 16 vCPUs (AMD EPYC), summing to 40 min.", "r²SCAN DFPT permittivity and Born charges with their ground state (28 atoms, 49 k-points, further k-points of its own for the field's response): 1.8 min on 16 vCPUs (AMD EPYC).", "phono3py and FourPhonon, phonon Boltzmann transport with three-phonon scattering and randomly sampled four-phonon processes, after a fit of force constants to given forces (28 atoms, 243 three-phonon q-points): 13 min on 16 vCPUs (AMD EPYC).", "Together these used 15 vCPU-hours."]}}